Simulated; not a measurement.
{"formula": "Ca2YIrO6", "space_group": "P2_1/c", "property": "magnetic moments under pressure", "method": {"name": "r²SCAN, from cells of slightly less and more volume with the shape and atoms relaxed, at 0 K", "program": "dft", "known_error": "In our tests of r²SCAN on three strongly magnetic metals, the net moment's fall with pressure was within 12% of the measured one in two of them, but three times too small in YFe₂, and in 29 crystals whose d ln m/d ln V was 1 or more, another meta-GGA found no magnetic order in half, and typically differed by a factor of two in the rest."}, "notes": ["The values leave out spin–orbit coupling.", "The remaining notes are on the crystal's structure and ground state.", "Without a U, r²SCAN can turn an insulating oxide or halide with moments into a metal.", "The magnetic orders were compared without spin–orbit coupling, which is strong on Ir, and can change which is lowest.", "r²SCAN can give a metal moments that are too large, or that the real one lacks, and can choose the wrong order."], "caution": "Some of these results are doubtful; see the notes after them.", "structure": {"cell": {"a": 5.552, "b": 5.776, "c": 9.64, "beta": 124.23}, "sites": [["Ca", "4e", 0.2688, 0.0582, 0.7504], ["Y", "2a", 0, 0, 0], ["Ir", "2d", 0.5, 0, 0.5], ["O", "4e", 0.1583, 0.0423, 0.2684], ["O", "4e", 0.2686, 0.6869, 0.0542], ["O", "4e", 0.3811, 0.2161, 0.0617]], "relaxed_in": "r²SCAN", "starting_structure": "a calculated one from the Alexandria database"}, "values": {"log_moment_slope_with_log_volume": 0.05, "hydrostatic_bulk_modulus_GPa": 153}, "ground_state": {"method": "r²SCAN", "program": "dft", "energy_above_hull_meV_per_atom": 43, "magnetic_order": "ferromagnetic"}, "notes_on_the_results": {"notes": ["With 2% less and more volume (steps of 0.02 in ln V), and the shape and atoms relaxed, in the same magnetic order, the pressure changes by +3.22 and −2.91 GPa, which is a bulk modulus of 153 GPa. Each 1% of volume changes a by 0.34%, b by 0.23% and c by 0.40%, and the angles too.", "The integral of the spin density's size, which is 0.21 μB per atom, changes by −0.08% when squeezed and by +0.10% when stretched, so d ln m/d ln V is 0.05. The net moment doesn't change.", "Its elastic constants didn't settle whether the structure is mechanically stable, and these results are for it with its symmetry kept.", "The remaining notes are on the crystal's structure and ground state.", "Spin–orbit coupling takes the ground state's density of states at the Fermi level from 0.28 to 0.21 per eV per atom.", "By the formula's charges, its Ir has four 5d electrons, and in an octahedron spin–orbit coupling usually leaves such an ion with no moment (J = 0). So the real crystal may well have no moments on Ir, and no order of them. In our tests K₂OsBr₆ and Ba₂YIrO₆ kept their moments even with the coupling, though both are really non-magnetic (Warzanowski et al., doi:10.1103/PhysRevB.108.125120, 2023; and Hammerath et al., arXiv:1707.06027, 2017)."]}, "run_times": {"this_property": ["r²SCAN relaxation in a fixed cell, 9 runs (20 atoms, 350 k-points, spin-polarised): from 84 s (4 steps) to 3.5 min (10 steps) on 16 vCPUs (AMD EPYC), summing to 19 min."]}}